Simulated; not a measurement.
{"formula": "MgCd3Te4", "space_group": "Amm2", "property": "point defect", "of": {"defect": "Cr on Mg's site"}, "method": {"name": "r²SCAN+rVV10 supercell at one k-point, searched from several starting structures in PBEsol, corrected for its size, and set against HSE06's band edges", "program": "VASP 6.6.1, with our DFT code for the band edges and the permittivity, and pydefect 0.10.1 for the correction", "known_error": "Twenty-nine levels of Ti to Cu, nearly all in tetrahedral semiconductors, were 0.2 eV from measured ones on average, but both in gaps of over 3.5 eV were 0.8 too high; formation energies were 0.5 eV off for Schottky and Frenkel pairs, nearly all in halides, and a like calculation of neutral oxygen vacancies was 0.8 eV off."}, "notes": ["Charges from +4 to −2 were calculated, in a supercell of 48 atoms whose images lie 12.2 Å apart. There, at one mean-value k-point, away from Γ, VASP relaxed 36 defect structures with PBEsol, and then, with r²SCAN+rVV10, the best at each charge that the defect held. A relaxation stops, often at its first step in the second functional, once it is predicted to gain under 4 meV more in the first or 8 meV in the second, and that gain is counted. One that runs out of steps may have up to 50 meV left. The size correction (after Kumagai and Oba) uses a static permittivity of 9.5.", "Where Cr has a partly filled d or f shell, its levels are less sure, since r²SCAN misplaces such a shell.", "Only the nearest neighbours are listed, so longer bonds may be left out.", "The remaining notes are on the crystal's structure and ground state.", "The gap in r²SCAN+rVV10 is typically 20 to 30% too narrow, by our tests.", "With spin–orbit coupling a gap in r²SCAN+rVV10 is usually too narrow, so it needn't be nearer the real one than the gap without."], "caution": "Some of these results are doubtful; see the notes after them.", "structure": {"cell": {"a": 4.596, "b": 9.184, "c": 12.992}, "sites": [["Mg", "2a", 0, 0, 0], ["Cd", "2a", 0, 0, 0.498], ["Cd", "4e", 0.5, 0.2488, 0.249], ["Te", "2b", 0.5, 0, 0.1212], ["Te", "2b", 0.5, 0, 0.6239], ["Te", "4d", 0, 0.247, 0.8752]], "relaxed_in": "r²SCAN+rVV10", "starting_structure": "a calculated one, made by putting other elements into a structure from the Materials Project or the Crystallography Open Database and relaxing it with the learned potential PET-OMat"}, "values": {"host_band_gap_eV": 1.92, "stable_charges": [1, 0, -1], "transition_levels": [{"charges": "+1/0", "above_valence_band_eV": 0.38, "below_conduction_band_eV": 1.54}, {"charges": "0/-1", "above_valence_band_eV": 1.39, "below_conduction_band_eV": 0.53}], "formation_energy_with_fermi_level_at_valence_band_top_eV": {"+2": 0.7, "+1": 0.54, "0": 0.91, "-1": 2.3}, "formation_energy_with_fermi_level_in_mid_gap_eV": 0.91, "growth_for_these_energies": {"favours_the_defect": "most", "chemical_potentials_from_elements_at_0_K_eV": {"Cr": 0.0, "Mg": -1.26}, "in_equilibrium_with": ["elemental Cr", "solid CdTe from the Materials Project", "solid Cr₃Te₄ from the Materials Project"]}, "unpaired_electrons": {"+1": 3, "0": 4, "-1": 5}, "capture_of_a_carrier": {"charge_before": -1, "captures": "hole", "zero_phonon_line_eV": 1.39, "relaxation_energy_eV": 0.18, "mean_phonon_energy_meV": 15, "huang_rhys_factor": 12.5, "classical_barrier_to_nonradiative_capture_eV": 1.98, "emission_peak_if_radiative_eV": 1.2, "emission_width_at_300_K_eV": 0.23}}, "ground_state": {"method": "r²SCAN+rVV10", "program": "our DFT code", "energy_above_hull_meV_per_atom": 2, "magnetic_order": "none"}, "notes_on_the_results": {"notes": ["Aligned by the mean electrostatic potential, HSE06's valence-band top lies 0.23 eV below r²SCAN+rVV10's, and its conduction-band bottom 0.16 eV above r²SCAN+rVV10's, whose gap is 1.52 eV with the supercell's settings. These values leave out spin–orbit coupling, which narrows the ground state's gap by 0.25 eV. Unless it is said below, a deep level stays put while those edges move, so its depth changes by that edge's shift.", "At a charge of +1, with three unpaired electrons and 86% of the atoms' spin on one Cr, it has 4 Te at 2.67 Å, where Mg had 4 Te at 2.79 Å. At a charge of 0, with four unpaired electrons and 94% of the atoms' spin on one Cr, it has 4 Te at 2.73 Å, where Mg had 4 Te at 2.79 Å. At a charge of −1, with five unpaired electrons and 93% of the atoms' spin on one Cr, it has 4 Te at 2.75 Å, where Mg had 4 Te at 2.79 Å.", "These energies put the crystal 2 meV per atom above its competing phases of other formulas, which is within the functional's error, so it is taken as level with them, which narrows the chemical potentials' range or fixes them.", "At a charge of −1 the defect can capture a hole from the valence-band top, which frees 1.39 eV. The atoms then move, by 4.7 amu^½ Å in mass-weighted distance, and give 0.18 eV to phonons, so the emission peaks at 1.20 eV. Of that relaxation, 0.07 eV is the correction for the cell's size, mostly for the ions' polarisation beyond it. The motion and its forces are only those within the cell. By the forces that set off that motion, the phonons' mean energy is 15 meV, and so the Huang–Rhys factor is 13. That makes the band 0.12 eV wide at half its height in the cold, and 0.23 eV at 300 K. The two states' parabolas cross 2.0 eV up, which is the classical barrier to capture without light. Any error in HSE06's gap passes into these energies. Stiff modes rule the phonons' mean energy, so the Huang–Rhys factor is a lower bound. This isn't the light of a transition within Cr's own d or f shells, which wasn't calculated. In our tests in GaN, this method's emission peaks were 0.15 to 0.9 eV too low.", "With the Fermi level at the valence-band top, the formation energy is 3.45 eV at a charge of +4 and 1.63 eV at +3. By these runs those charges are never stable, and in a larger cell the defect may not keep them."]}, "run_times": {"this_property": ["Our DFT code, r²SCAN single point, 2 runs (8 atoms): 6 s (32 k-points) and 13 s (128 k-points) on 4 vCPUs (AMD EPYC).", "Our DFT code, r²SCAN single point with band energies, 3 runs (8 atoms): from 6 s (32 k-points, bands at 10 k-points) to 23 s (32 k-points, bands at 63 k-points) on 4 vCPUs, summing to 42 s.", "Our DFT code, HSE06 single point with band energies (8 atoms, 45 k-points, bands at 1 k-point): 48 s on 16 vCPUs (AMD EPYC).", "Our DFT code, r²SCAN DFPT Γ-point phonons, permittivity and Born charges with their ground state (8 atoms, 54 k-points, 250-point k-mesh for the density and further k-points of its own for the field's response): 3.9 min on 4 vCPUs (AMD EPYC 9R45).", "pydefect, finite-size charge corrections, 36 runs: 2 to 4 s each on 4 vCPUs, summing to 80 s.", "Its runs, timed or not, include those on the perfect crystal, and any on an element, but not those behind its hull of competing phases."]}}